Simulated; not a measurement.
{"formula": "K2NaTlF6", "space_group": "Fm-3m", "property": "phonon spectrum", "method": {"name": "harmonic phonons by finite displacements in r²SCAN", "program": "Our DFT code for the forces and phonopy 4.13 for the interpolation, with our own scripts for the force constants and sums", "known_error": "In our tests of r²SCAN, 11 of 136 crystals with a measured structure had an imaginary mode, and in 7 crystals whose lowest mode was at 20i to 73i cm⁻¹, VASP's lay within 9 cm⁻¹ of it."}, "notes": ["The force constants are from frozen waves at 8 distinct wavevectors, on a superlattice that is at least 24 Å across.", "The LO–TO splitting is from Born charges and ε∞ found by perturbation theory in our DFT code with r²SCAN.", "The zone's boundary is listed only where a wave doubles the cell.", "The dispersion's lines are in the reciprocal axes of the conventional cell, and run from Γ up to the wave that doubles the primitive cell. At ζ = 0 the longitudinal modes have their shift for that direction.", "A negative frequency is an imaginary one.", "The vibrations are calculated without spin–orbit coupling, which can shift them with such heavy atoms.", "The remaining notes are on the crystal's structure and ground state.", "A real form can lie above another if it is made at high pressure or temperature. DFT can also misrank two forms, as r²SCAN puts rutile above anatase, and hcp Co above bcc.", "The gap of a halide in r²SCAN is typically 25 to 35% too narrow, by our tests."], "caution": "Some of these results are doubtful; see the notes after them.", "structure": {"cell": {"a": 8.694}, "sites": [["K", "8c", 0.25, 0.25, 0.25], ["Na", "4a", 0, 0, 0], ["Tl", "4b", 0.5, 0.5, 0.5], ["F", "24e", 0.2525, 0, 0]], "relaxed_in": "r²SCAN", "starting_structure": "a calculated one from the Materials Project"}, "values": {"has_imaginary_modes": true, "most_imaginary_frequency_cm-1": -91, "most_imaginary_at": "Γ", "highest_frequency_cm-1": 516, "optical_frequencies_at_gamma_cm-1": [-91, -91, -91, 37, 37, 37, 49, 49, 49, 66, 66, 66, 140, 140, 140, 185, 185, 185, 252, 252, 252, 370, 370, 456, 456, 456, 511], "frequencies_at_zone_boundary_cm-1": {"X": [-90, 18, 18, 34, 34, 41, 41, 52, 75, 78, 78, 83, 103, 103, 115, 119, 119, 149, 149, 172, 193, 260, 260, 275, 370, 445, 456, 456, 458, 503], "L": [-57, -46, -46, -20, 33, 33, 37, 37, 52, 52, 66, 81, 91, 102, 102, 150, 150, 158, 158, 178, 202, 243, 243, 262, 400, 400, 438, 438, 498, 516]}, "dispersion_cm-1": {"(ζ, 0, 0)": {"ζ = 0": [-91, -91, -91, 0, 0, 0, 37, 37, 49, 49, 49, 66, 66, 66, 106, 140, 140, 185, 185, 185, 199, 252, 252, 259, 370, 370, 456, 456, 503, 511], "ζ = 1/2": [-90, -59, -59, 27, 27, 39, 39, 52, 53, 53, 72, 75, 78, 78, 114, 134, 134, 171, 171, 186, 189, 255, 256, 256, 370, 403, 456, 456, 485, 511], "ζ = 1": [-90, 18, 18, 34, 34, 41, 41, 52, 75, 78, 78, 83, 103, 103, 115, 119, 119, 149, 149, 172, 193, 260, 260, 275, 370, 445, 456, 456, 458, 503]}, "(ζ, ζ, 0)": {"ζ = 0": [-91, -91, -91, 0, 0, 0, 37, 37, 49, 49, 49, 66, 66, 66, 106, 140, 140, 185, 185, 185, 199, 252, 252, 259, 370, 370, 456, 456, 503, 511], "ζ = 1/2": [-66, -51, -50, 23, 37, 43, 43, 46, 55, 62, 63, 76, 83, 91, 120, 130, 147, 161, 162, 183, 192, 243, 257, 262, 391, 400, 438, 457, 491, 512], "ζ = 1": [-90, 18, 18, 34, 34, 41, 41, 52, 75, 78, 78, 83, 103, 103, 115, 119, 119, 149, 149, 172, 193, 260, 260, 275, 370, 445, 456, 456, 458, 503]}, "(ζ, ζ, ζ)": {"ζ = 0": [-91, -91, -91, 0, 0, 0, 37, 37, 49, 49, 49, 66, 66, 66, 106, 140, 140, 185, 185, 185, 199, 252, 252, 259, 370, 370, 456, 456, 503, 511], "ζ = 1/4": [-81, -74, -74, 33, 33, 39, 39, 49, 49, 52, 53, 61, 83, 83, 98, 142, 142, 176, 176, 183, 200, 247, 247, 260, 383, 383, 449, 449, 500, 514], "ζ = 1/2": [-57, -46, -46, -20, 33, 33, 37, 37, 52, 52, 66, 81, 91, 102, 102, 150, 150, 158, 158, 178, 202, 243, 243, 262, 400, 400, 438, 438, 498, 516]}}, "density_of_states": {"bin_width_cm-1": 40, "percent_of_modes": [10, 22, 10, 11, 9, 0, 10, 0, 0, 4, 3, 7, 6], "percent_imaginary": 8.9}, "mean_frequency_cm-1": null, "zero_point_energy_meV_per_atom": null, "vibrational_entropy_J_per_K_mol_atoms": null, "isochoric_heat_capacity_J_per_K_mol_atoms": null}, "ground_state": {"method": "r²SCAN", "program": "our DFT code", "energy_above_hull_meV_per_atom": 21, "magnetic_order": "none"}, "notes_on_the_results": {"notes": ["There are imaginary modes at 8 of the 8 wavevectors that were calculated. The lowest calculated mode is 91i cm⁻¹ at Γ. It has 100% of its kinetic energy on F. F moves furthest. So the crystal would distort at 0 K, unless zero-point motion prevents it. Heat can make such a structure stable, which harmonic phonons can't show.", "The optical frequencies at Γ are without the shift of the longitudinal modes, which takes none above the highest.", "The sums over the modes don't count as values, since they need every mode to be real. With every imaginary mode, which is 8.9% of all, taken as a real one of the same size, the sums over the zone give a mean frequency of 178 cm⁻¹, a zero-point energy of 33.0 meV per atom, and at 298 K an entropy of 39.7 and a heat capacity of 22.7 J/(K·mol of atoms). The lowest gap in the spectrum runs from 202 to 242 cm⁻¹.", "The remaining notes are on the crystal's structure and ground state.", "Another structure of this formula, one from Alexandria in space group P2_1/c, lies 21 meV per atom below the crystal."]}, "run_times": {"this_property": ["Our DFT code, r²SCAN single point, 13 runs: from 6 s (10 atoms, 4×4×4 k-mesh) to 26 s (20 atoms, 32 k-points) on 4 vCPUs (AMD EPYC), summing to 3.2 min.", "Our DFT code, r²SCAN single point, 25 runs (40 atoms, 16 k-points): 11 to 16 s each on 16 vCPUs (AMD EPYC), summing to 5.5 min.", "Our DFT code, r²SCAN DFPT permittivity and Born charges with their ground state (10 atoms, 4×4×4 k-mesh, further k-points of its own for the field's response): 11 s on 4 vCPUs (AMD EPYC).", "phonopy, phonon spectrum and thermal properties from given force constants (10 atoms): 4 s on 4 vCPUs (Intel Xeon).", "phonopy, phonon density of states from given force constants (10 atoms): 5 s on 4 vCPUs (Intel Xeon).", "phonopy, phonon dispersion from given force constants (10 atoms): 3 s on 4 vCPUs (Intel Xeon).", "Together these used 1.7 vCPU-hours."]}}